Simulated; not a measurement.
{"material": "amorphous SiO₂/largely crystalline HfO₂ with an oxide layer of 75% Nb and 25% Sn", "family": "dipole layers between amorphous silica and largely crystalline hafnia", "design": {"dopant": "Nb", "codopant": "Sn", "share": 25}, "added_cations_1e14_per_cm2": {"Nb": 5.44, "Sn": 1.81}, "method": "Learned potentials made this structure. NEP89 quenched the two films, and PET-MAD relaxed them, and then, with every mass set to 25 u, melted the middle of the stack at 5000 K, held it at 3200 K for 4.5 ps, cooled it to 1400 K in 9 ps and then to 100 K, and relaxed it. r²SCAN at 500 eV (PAW, Γ point, dipole correction) then relaxed it for up to 12 steps, towards 0.12 eV/Å. Atoms tagged 0 stayed where the potentials put them, and those tagged 2 moved as one body. The undoped stacks' and crystalline oxides' values were calculated beforehand in the DFT code, with the same PAW files. A threshold shift is the vacuum step of a blank, which is the same stack with a layer of HfO₂, less this stack's.", "check_against_measurements": "This method missed its check: for six elements, differences between mean shifts were 0.32 V off, where 0.25 was allowed and predicting no change gives 0.44. That supports a large change's direction, and not its size. The other quantities are unchecked. No measured shift was compared for Nb. No measured shift was compared for Sn.", "limits": "There is no silicon channel, gate metal or fixed charge, and the layer was put at the interface by hand. The potentials have no explicit long-range electrostatics. PET-MAD's energies favour large dipoles more than r²SCAN's do, so it probably exaggerates differences between layers. The slab's free faces can set its gap. The melt's height is fixed by an assumed volume for each oxide, which the added thickness mostly repeats.", "note": "This is one small glass. Its step scatters from glass to glass by 0.6 to 1.2 V, depending on the layer, so only the mean of many is a prediction. A state's shares are as the DFT code divides it among the atoms, and another division would give other shares.", "zero_of_the_shifts": "The blank only adds HfO₂ to HfO₂, which should shift nothing, yet its vacuum step lies 0.26 ± 0.05 V from that of the stack with no layer, for an unknown cause. So the zero of these shifts is unsure by about that much, and those from the blank were mostly more negative than the measured ones. This layer's mean shift is negative from the blank and positive from the stack with no layer, so the calculation doesn't show which way it moves a threshold.", "threshold_shift_of_all_cells_V": {"mean": -0.261, "standard_error": 0.077, "cells": 123, "mean_from_the_stack_with_no_layer": 0.012}, "r2SCAN": {"vacuum_step_hafnia_less_silica_eV": -0.929, "slab_gap_eV": 3.527, "highest_filled_state_shares": {"Si": 0.0, "O": 0.95, "Hf": 0.04, "Sn": 0.0, "Nb": 0.01}, "lowest_empty_state_shares": {"Si": 0.0, "O": 0.33, "Hf": 0.04, "Sn": 0.01, "Nb": 0.61}, "threshold_shift_V": -0.599, "largest_force_left_eV_per_angstrom": 0.068, "dopants": {"Nb": {"effective_coordination_number": 4.4, "oxygen_bond_angstrom": 1.894, "share_of_its_oxygens_on_Si": 0.13, "share_of_its_oxygens_on_Hf": 0.52}, "Sn": {"effective_coordination_number": 4.48, "oxygen_bond_angstrom": 1.976, "share_of_its_oxygens_on_Si": 0.25, "share_of_its_oxygens_on_Hf": 0.25}}, "Si_O_Si_bridges": 45, "oxygens_on_one_Si": 6, "O_O_bonds": 0}, "structure_from_the_learned_potentials": {"cell_angstrom": [10.5, 10.5, 30.0], "elements": "Si O O O O O O O O O Si O Si O O Si Si Si O O O O Si O O O O O Si O O Si O O O Si Si O O O O O O O O Si O Si O O Si Si Si O Si Si Si Si O O Si O O Si O O O Si O O Si O O O Hf Hf Hf O O Hf Hf O O O O Hf O O O Hf O O Hf O O O Hf O O Hf Hf Hf O Hf O O O O Hf O Hf O O O Hf Hf O O O O Hf O Hf O Hf O O O O Hf O O O O O O O Hf O O O O Hf Hf Sn O Nb O O Nb O O Nb O O O Nb O O O Sn O O O Nb Nb O O O O O", "tags": "101111111000101100001001001001001111110001001000101111111000110011000111211211111111222211121212121221211221222221112122212122121222112111211222111111111111111111111111111", "positions_angstrom": [[6.629, 4.151, 11.688], [1.604, 3.578, 8.772], [9.008, 1.826, 9.416], [7.506, 2.889, 11.254], [7.706, 5.252, 12.124], [8.507, 9.931, 10.204], [2.201, 1.951, 16.033], [5.691, 4.684, 10.488], [5.589, 9.483, 10.784], [5.848, 6.997, 9.135], [1.526, 3.075, 7.239], [8.261, 9.441, 5.508], [9.039, 2.501, 10.855], [1.726, 1.472, 7.174], [9.742, 6.777, 11.979], [0.278, 7.945, 11.648], [8.939, 3.014, 6.154], [4.393, 4.19, 7.181], [9.164, 0.213, 7.631], [5.529, 4.785, 6.122], [3.749, 0.793, 10.73], [5.599, 0.946, 6.336], [9.341, 0.075, 6.013], [10.121, 9.298, 12.249], [7.541, 5.536, 7.692], [2.897, 3.779, 6.575], [7.918, 6.025, 19.033], [0.413, 10.182, 5.751], [8.28, 0.438, 8.951], [3.337, 6.084, 17.449], [4.138, 5.215, 8.414], [7.196, 8.347, 6.14], [1.687, 5.179, 10.886], [5.364, 8.962, 13.407], [1.247, 0.21, 10.384], [8.96, 10.316, 11.765], [1.558, 9.321, 9.583], [5.687, 3.924, 13.011], [1.435, 9.415, 7.991], [3.192, 10.084, 6.103], [8.231, 4.339, 5.451], [10.113, 3.695, 10.725], [5.116, 2.912, 7.877], [6.744, 0.899, 8.666], [8.354, 6.654, 9.879], [7.1, 5.345, 6.132], [7.702, 2.66, 7.178], [7.386, 6.855, 8.636], [3.063, 8.906, 10.017], [7.171, 6.848, 5.452], [1.204, 3.734, 10.353], [4.868, 5.844, 9.695], [2.26, 1.029, 11.404], [9.477, 1.335, 11.899], [4.293, 9.968, 9.947], [8.232, 6.616, 11.49], [6.366, 9.101, 12.146], [1.708, 10.411, 6.735], [7.702, 8.119, 7.669], [9.097, 1.572, 5.362], [5.579, 8.294, 14.886], [9.942, 4.974, 14.37], [4.488, 10.1, 8.332], [6.295, 1.896, 7.475], [0.521, 8.179, 10.06], [10.085, 2.314, 17.228], [5.653, 8.899, 6.158], [4.717, 10.113, 6.723], [10.487, 3.394, 6.665], [1.952, 2.606, 11.231], [2.599, 6.23, 11.671], [3.863, 6.55, 10.729], [4.68, 5.973, 24.638], [1.173, 5.988, 20.753], [2.601, 8.15, 16.759], [6.119, 9.476, 23.111], [10.398, 2.37, 19.29], [7.084, 3.528, 18.695], [9.716, 0.239, 14.601], [7.663, 0.944, 20.576], [2.384, 7.874, 20.423], [1.026, 4.471, 16.285], [6.38, 2.535, 20.971], [6.372, 5.83, 21.046], [2.238, 5.975, 24.586], [0.869, 2.475, 23.106], [9.931, 9.474, 24.637], [5.004, 0.726, 22.82], [3.709, 9.484, 20.902], [5.135, 2.391, 19.197], [1.09, 9.481, 20.899], [10.253, 7.725, 22.823], [5.091, 9.586, 19.451], [5.005, 7.724, 22.824], [4.421, 2.82, 17.366], [10.254, 4.226, 22.822], [10.432, 9.576, 18.906], [2.238, 2.475, 24.579], [6.382, 0.705, 19.036], [8.785, 4.223, 24.215], [6.122, 2.474, 23.116], [7.915, 4.344, 20.566], [9.931, 5.974, 24.637], [7.474, 7.472, 20.543], [5.98, 7.743, 19.076], [5.004, 4.223, 22.823], [2.28, 0.722, 22.624], [3.909, 0.687, 18.992], [0.87, 5.975, 23.111], [2.239, 9.478, 24.584], [3.532, 4.222, 24.212], [7.49, 2.477, 24.593], [7.532, 4.22, 22.631], [6.864, 8.941, 15.612], [2.735, 4.272, 20.484], [10.088, 6.291, 19.382], [7.532, 0.73, 22.631], [1.179, 2.504, 20.945], [7.531, 7.724, 22.63], [4.68, 9.474, 24.635], [3.532, 0.723, 24.209], [9.211, 0.583, 19.403], [6.119, 5.973, 23.113], [1.764, 9.733, 15.978], [3.534, 7.723, 24.213], [7.489, 9.478, 24.584], [9.555, 9.26, 17.227], [2.282, 4.226, 22.625], [3.703, 2.489, 20.715], [8.784, 7.724, 24.214], [9.933, 2.473, 24.635], [10.253, 0.724, 22.819], [9.023, 5.988, 21.124], [1.96, 3.607, 18.691], [4.68, 2.472, 24.638], [6.609, 9.472, 20.948], [1.212, 0.716, 18.946], [2.507, 0.77, 20.497], [7.49, 5.976, 24.586], [3.63, 6.278, 20.402], [8.927, 2.561, 20.793], [2.282, 7.724, 22.629], [0.869, 9.475, 23.11], [8.785, 0.724, 24.214], [8.775, 9.321, 15.478], [2.153, 0.536, 12.941], [4.672, 6.241, 18.671], [0.336, 2.43, 14.272], [4.314, 8.448, 15.842], [10.112, 3.337, 15.673], [4.548, 4.424, 19.346], [9.458, 6.082, 17.148], [7.644, 4.862, 17.488], [1.725, 7.48, 12.222], [9.358, 7.644, 14.668], [3.802, 4.321, 15.368], [4.701, 5.141, 14.08], [9.709, 4.302, 19.165], [5.693, 6.657, 14.554], [3.28, 5.617, 13.019], [1.198, 0.638, 14.7], [7.556, 10.136, 12.582], [7.14, 7.704, 11.932], [5.995, 5.613, 17.209], [2.75, 3.435, 16.88], [10.388, 6.321, 15.482], [3.607, 8.29, 18.653], [9.221, 8.2, 19.815], [8.197, 3.866, 15.982], [1.622, 6.993, 15.486], [1.111, 7.771, 18.679]]}, "structure_after_r2SCAN": {"cell_angstrom": [10.5, 10.5, 30.0], "elements": "Si O O O O O O O O O Si O Si O O Si Si Si O O O O Si O O O O O Si O O Si O O O Si Si O O O O O O O O Si O Si O O Si Si Si O Si Si Si Si O O Si O O Si O O O Si O O Si O O O Hf Hf Hf O O Hf Hf O O O O Hf O O O Hf O O Hf O O O Hf O O Hf Hf Hf O Hf O O O O Hf O Hf O O O Hf Hf O O O O Hf O Hf O Hf O O O O Hf O O O O O O O Hf O O O O Hf Hf Sn O Nb O O Nb O O Nb O O O Nb O O O Sn O O O Nb Nb O O O O O", "tags": "101111111000101100001001001001001111110001001000101111111000110011000111211211111111222211121212121221211221222221112122212122121222112111211222111111111111111111111111111", "positions_angstrom": [[6.658, 4.136, 11.652], [1.604, 3.578, 8.772], [9.004, 1.829, 9.409], [7.558, 2.873, 11.284], [7.688, 5.27, 12.117], [8.554, 9.918, 10.175], [2.54, 1.712, 15.937], [5.777, 4.642, 10.395], [5.635, 9.455, 10.746], [5.848, 6.997, 9.135], [1.526, 3.075, 7.239], [8.261, 9.441, 5.508], [9.076, 2.484, 10.856], [1.726, 1.472, 7.174], [9.776, 6.734, 11.963], [0.313, 7.905, 11.647], [8.939, 3.014, 6.154], [4.393, 4.19, 7.181], [9.164, 0.213, 7.631], [5.529, 4.785, 6.122], [3.788, 0.767, 10.716], [5.599, 0.946, 6.336], [9.341, 0.075, 6.013], [10.137, 9.26, 12.226], [7.541, 5.536, 7.692], [2.897, 3.779, 6.575], [8.35, 6.061, 18.912], [0.413, 10.182, 5.751], [8.28, 0.438, 8.951], [3.736, 6.104, 17.432], [4.138, 5.215, 8.414], [7.196, 8.347, 6.14], [1.707, 5.171, 10.817], [5.418, 9.006, 13.375], [1.29, 0.183, 10.374], [9.006, 10.305, 11.734], [1.588, 9.292, 9.579], [5.671, 3.896, 12.93], [1.435, 9.415, 7.991], [3.192, 10.084, 6.103], [8.231, 4.339, 5.451], [10.143, 3.68, 10.729], [5.116, 2.912, 7.877], [6.744, 0.899, 8.666], [8.362, 6.646, 9.87], [7.1, 5.345, 6.132], [7.702, 2.66, 7.178], [7.386, 6.855, 8.636], [3.096, 8.864, 10.007], [7.171, 6.848, 5.452], [1.228, 3.705, 10.354], [4.897, 5.816, 9.694], [2.307, 0.991, 11.4], [9.549, 1.312, 11.873], [4.32, 9.938, 9.942], [8.26, 6.614, 11.483], [6.422, 9.134, 12.119], [1.708, 10.411, 6.735], [7.702, 8.119, 7.669], [9.097, 1.572, 5.362], [5.724, 8.272, 14.804], [10.375, 4.895, 14.289], [4.488, 10.1, 8.332], [6.295, 1.896, 7.475], [0.56, 8.145, 10.06], [10.467, 2.25, 17.175], [5.653, 8.899, 6.158], [4.717, 10.113, 6.723], [10.487, 3.394, 6.665], [1.982, 2.572, 11.226], [2.612, 6.159, 11.68], [3.937, 6.47, 10.81], [5.081, 5.944, 24.568], [1.572, 5.961, 20.675], [2.925, 8.081, 16.784], [6.52, 9.447, 23.042], [10.782, 2.337, 19.255], [7.449, 3.526, 18.635], [9.901, 0.129, 14.627], [8.052, 0.91, 20.512], [2.783, 7.852, 20.38], [1.441, 4.316, 16.183], [6.77, 2.502, 20.902], [6.779, 5.811, 20.947], [2.639, 5.946, 24.517], [1.269, 2.446, 23.036], [10.332, 9.446, 24.568], [5.405, 0.697, 22.75], [4.121, 9.45, 20.87], [5.523, 2.365, 19.138], [1.499, 9.452, 20.811], [10.654, 7.696, 22.754], [5.49, 9.562, 19.41], [5.406, 7.695, 22.755], [4.756, 2.7, 17.296], [10.655, 4.197, 22.752], [10.8, 9.54, 18.766], [2.639, 2.446, 24.51], [6.785, 0.683, 18.965], [9.185, 4.194, 24.145], [6.522, 2.446, 23.047], [8.302, 4.311, 20.501], [10.332, 5.945, 24.568], [7.904, 7.454, 20.467], [6.383, 7.727, 19.014], [5.405, 4.195, 22.754], [2.681, 0.694, 22.555], [4.303, 0.649, 18.955], [1.27, 5.947, 23.042], [2.639, 9.45, 24.515], [3.933, 4.194, 24.143], [7.89, 2.449, 24.524], [7.933, 4.191, 22.561], [7.171, 8.662, 15.368], [3.135, 4.232, 20.421], [10.5, 6.248, 19.304], [7.933, 0.701, 22.561], [1.569, 2.465, 20.885], [7.932, 7.696, 22.56], [5.08, 9.445, 24.566], [3.933, 0.694, 24.14], [9.642, 0.53, 19.413], [6.519, 5.945, 23.044], [1.801, 9.575, 16.09], [3.934, 7.694, 24.144], [7.89, 9.449, 24.515], [9.574, 9.194, 17.305], [2.683, 4.197, 22.556], [4.092, 2.46, 20.653], [9.184, 7.695, 24.144], [10.333, 2.444, 24.565], [10.654, 0.695, 22.75], [9.413, 5.946, 21.037], [2.312, 3.522, 18.641], [5.08, 2.443, 24.569], [7.02, 9.448, 20.88], [1.604, 0.677, 18.866], [2.89, 0.729, 20.431], [7.89, 5.947, 24.517], [4.035, 6.243, 20.374], [9.308, 2.536, 20.732], [2.682, 7.695, 22.56], [1.27, 9.446, 23.04], [9.185, 0.695, 24.145], [9.048, 9.144, 15.473], [2.253, 0.43, 12.914], [5.069, 6.23, 18.644], [0.566, 2.279, 14.227], [4.599, 8.596, 15.884], [10.43, 3.256, 15.61], [4.918, 4.384, 19.264], [9.963, 5.998, 17.062], [8.035, 4.852, 17.431], [1.764, 7.436, 12.22], [9.922, 7.604, 14.67], [4.035, 4.192, 15.383], [4.684, 5.088, 14.015], [10.07, 4.261, 19.084], [5.613, 6.647, 14.441], [3.162, 5.426, 13.024], [1.381, 0.479, 14.721], [7.587, 10.199, 12.524], [7.226, 7.747, 11.945], [6.394, 5.612, 17.168], [3.048, 3.193, 16.837], [10.904, 6.202, 15.41], [3.996, 8.261, 18.647], [9.687, 8.16, 19.793], [8.557, 3.85, 15.918], [2.157, 6.864, 15.427], [1.505, 7.748, 18.567]]}, "run_times": ["melt and quench of 2 cells with the learned potential PET-MAD, 64 runs (171 atoms): 3,361 to 6,929 s each on 4 vCPUs (AMD EPYC, Intel Xeon).", "r²SCAN relaxation, 128 runs (171 atoms): 155 to 892 s each on 16 vCPUs (AMD EPYC, Intel Xeon).", "HSE06 single point, 4 runs (171 atoms): 633 to 824 s each on 16 vCPUs (AMD EPYC, Intel Xeon)."]}